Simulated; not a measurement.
{"formula": "Pd3P2S8", "space_group": "P-3m1", "property": "an insulator's quasiparticle gap, as photoemission measures it", "method": {"name": "G₀W₀, starting from the crystal as relaxed in r²SCAN+rVV10", "program": "dft", "settings": {"start": "HSE06"}, "as_run": ["G₀W₀ from HSE06, by the DFT code, on the structure that r²SCAN+rVV10 relaxed in the DFT code, with the screening's full dependence on frequency and without spin–orbit coupling or phonons."], "by_quantity": ["band gap, least direct gap: G₀W₀ from HSE06"], "in_general": "One step of many-body perturbation theory corrects a starting functional's band edges for screened exchange and correlation. Excitons, phonons and spin–orbit coupling, which usually lower absorption edges, are left out. Started from r²SCAN it averaged 0.1 eV above 24 simple solids' measured gaps, and started from HSE06 0.3, scattering by 0.2. From r²SCAN, shallow filled d levels left gaps too narrow, by 1.4 eV in CuCl and 0.5 in ZnO, probably partly because our basis is incomplete. The DFT code calculates the quasiparticle levels. Our own scripts extrapolate them in plane waves and k-points, interpolate the corrections onto the crystal's denser bands, and for heavy atoms may estimate spin–orbit coupling from its effect in r²SCAN."}, "notes": ["G₀W₀ from HSE06, by the DFT code, on the structure that r²SCAN+rVV10 relaxed in the DFT code, with the screening's full dependence on frequency and without spin–orbit coupling or phonons."], "structure": {"cell": {"a": 6.882, "c": 7.242}, "sites": [["Pd", "3e", 0.5, 0, 0], ["P", "2d", "1/3", "2/3", 0.3333], ["S", "2d", "1/3", "2/3", 0.5972], ["S", "6i", 0.1794, 0.8206, 0.1872]], "relaxed_in": "r²SCAN+rVV10", "starting_structure": "a measured one from the Crystallography Open Database"}, "values": {"band_gap_by_G₀W₀_from_HSE06_in_eV": 3.14, "least_direct_gap_by_G₀W₀_from_HSE06_in_eV": 3.27, "excess_of_the_least_direct_gap_over_the_band_gap_by_G₀W₀_from_HSE06_in_eV": 0.13}, "notes_on_the_results": {"notes": ["Band gap by G₀W₀: 3.14 eV, indirect, from A to K. The least direct gap is 3.27 eV, at K.", "In HSE06, G₀W₀'s two edge states lie 2.60 eV apart. With bare exact exchange in place of HSE06's exchange and correlation they would lie 9.1 eV apart, so screening takes back 5.9 eV. The quasiparticles' weights Z are 0.76 at the top and 0.77 at the bottom.", "Convergence: 18 k-points, with the screening and the empty bands cut off at 100 eV, give an unconverged 3.12 eV. Extrapolating the mesh, from 8 and 18 points, changes that by 0.00 eV. Extrapolating the basis, by runs with harder PAW files and cutoffs of up to 260 eV on a coarser mesh, from r²SCAN, and by a remainder that is fitted to higher cutoffs in small cells, changes it by +0.03 eV. The numerical error is about ±0.05 eV, mostly from the basis.", "Spin–orbit coupling narrows r²SCAN's gap by 0.07 eV."], "on_the_method": {"caveats": ["The numerical error is about ±0.05 eV, mostly from the basis."], "uncertainty_of_the_calculation": {"band gap": "0.05 eV"}}}, "run_times": {"this_calculation": ["G₀W₀@HSE06 quasiparticle energies with their ground state (13 atoms, 2×2×2 k-mesh, 730 bands, 100 eV screening cutoff): 35 s on 4 vCPUs (AMD EPYC).", "G₀W₀@HSE06 quasiparticle energies with their ground state (13 atoms, 18 k-points, 730 bands, 100 eV screening cutoff): 52 s on 16 vCPUs (AMD EPYC).", "G₀W₀@r²SCAN quasiparticle energies with their ground state, 3 runs (13 atoms, 6 k-points): from 14 s (730 bands, 100 eV screening cutoff) to 56 s (1,485 bands, 165 eV screening cutoff) on 4 vCPUs (AMD EPYC), summing to 91 s.", "G₀W₀@r²SCAN quasiparticle energies with their ground state (13 atoms, 6 k-points, 2,883 bands, 260 eV screening cutoff): 76 s on 16 vCPUs (AMD EPYC).", "r²SCAN+rVV10 single point with band energies (13 atoms, 48 k-points, bands at 3 k-points): 6 s on 4 vCPUs (AMD EPYC).", "r²SCAN single point, 2 runs (13 atoms): 10 s (48 k-points) and 12 s (144 k-points) on 4 vCPUs (AMD EPYC).", "r²SCAN single point with band energies, 2 runs (13 atoms, 48 k-points): 9 s (bands at 19 k-points) and 13 s (bands at 40 k-points) on 4 vCPUs (AMD EPYC).", "r²SCAN+SOC single point with band energies (13 atoms, 48 k-points, with a search for the band edges over many further k-points): 10 s on 16 vCPUs (AMD EPYC).", "Together these used 49 vCPU-minutes."]}}